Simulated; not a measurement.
{"material": "amorphous SiO₂/largely crystalline HfO₂ with an oxide layer of 50% Dy and 50% W", "family": "dipole layers between amorphous silica and largely crystalline hafnia", "design": {"dopant": "Dy", "codopant": "W", "share": 50}, "added_cations_1e14_per_cm2": {"Dy": 3.63, "W": 3.63}, "method": "Learned potentials made this structure. NEP89 quenched the two films, and PET-MAD relaxed them, and then, with every mass set to 25 u, melted the middle of the stack at 5000 K, held it at 3200 K for 4.5 ps, cooled it to 1400 K in 9 ps and then to 100 K, and relaxed it. r²SCAN in our DFT code at 500 eV (PAW, Γ point, dipole correction) then relaxed it for up to 12 steps, towards 0.12 eV/Å. Atoms tagged 0 stayed where the potentials put them, and those tagged 2 moved as one body. The undoped stacks' and crystalline oxides' values were calculated beforehand in our DFT code, with the same PAW files. A threshold shift is the vacuum step of a blank, which is the same stack with a layer of HfO₂, less this stack's. The learned potential is poor for open 4f shells, so it melted Y in place of Dy, and only the DFT relaxation tells the two apart. There Dy is trivalent, with its 4f electrons held in the core, so their levels are left out of the gap.", "check_against_measurements": "This method missed its check: for six elements, differences between mean shifts were 0.32 V off, where 0.25 was allowed and predicting no change gives 0.44. That supports a large change's direction, and not its size. The other quantities are unchecked. Measured with Dy alone, in other stacks: about −0.25 V from a 1 nm cap, of which an unknown share reached the interface (Van Elshocht et al., Journal of Vacuum Science and Technology B 27, 209, 2009). No measured shift was compared for W.", "limits": "There is no silicon channel, gate metal or fixed charge, and the layer was put at the interface by hand. The potentials have no explicit long-range electrostatics. PET-MAD's energies favour large dipoles more than r²SCAN's do, so it probably exaggerates differences between layers. The slab's free faces can set its gap. The melt's height is fixed by an assumed volume for each oxide, which the added thickness mostly repeats.", "note": "This is one small glass. Its step scatters from glass to glass by 0.6 to 1.2 V, depending on the layer, so only the mean of many is a prediction. A state's shares are as our DFT code divides it among the atoms, and another division would give other shares.", "caution": "Some of these results are doubtful; see the notes after them.", "zero_of_the_shifts": "The blank only adds HfO₂ to HfO₂, which should shift nothing, yet its vacuum step lies 0.26 ± 0.05 V from that of the stack with no layer, for an unknown cause. So the zero of these shifts is unsure by about that much, and those from the blank were mostly more negative than the measured ones.", "threshold_shift_of_all_cells_V": {"mean": -0.297, "standard_error": 0.073, "cells": 128, "mean_from_the_stack_with_no_layer": -0.032}, "r2SCAN": {"vacuum_step_hafnia_less_silica_eV": -2.065, "slab_gap_eV": 3.088, "highest_filled_state_shares": {"Si": 0.03, "O": 0.95, "Hf": 0.0, "W": 0.0, "Dy": 0.01}, "lowest_empty_state_shares": {"Si": 0.01, "O": 0.4, "Hf": 0.01, "W": 0.57, "Dy": 0.01}, "threshold_shift_V": 0.224, "largest_force_left_eV_per_angstrom": 0.104, "dopants": {"Dy": {"effective_coordination_number": 5.41, "oxygen_bond_angstrom": 2.274, "share_of_its_oxygens_on_Si": 0.48, "share_of_its_oxygens_on_Hf": 0.29}, "W": {"effective_coordination_number": 4.04, "oxygen_bond_angstrom": 1.801, "share_of_its_oxygens_on_Si": 0.24, "share_of_its_oxygens_on_Hf": 0.29}}, "Si_O_Si_bridges": 42, "oxygens_on_one_Si": 12, "O_O_bonds": 0}, "structure_from_the_learned_potentials": {"cell_angstrom": [10.5, 10.5, 30.0], "elements": "Si O O O O Si Si O O O Si O Si O O Si Si O Si Si O O O O O O O Si O O Si O O O O O O O Si O Si Si O O Si O Si O O O O Si O O O O Si O O O Si O O Si O O Si O O Si Si Si O O O O Hf O O Hf Hf O O O O O Hf O O O O O Hf O O O Hf O O O O O O Hf O O Hf Hf Hf O O O O O Hf O O Hf Hf Hf O O Hf O O Hf O O O O Hf Hf O O Hf O Hf O Hf Hf O Hf Hf O O O O W O O Dy W O O O O O O O Dy W O O O O W Dy O O Dy", "tags": "11111010010010001101010101001101001111001001101010010010000111100101101111211121121112111212112221221111212212122111111222222121212211222212222211111111111111111111111111", "positions_angstrom": [[7.248, 0.156, 14.675], [8.246, 7.982, 10.23], [4.087, 6.877, 12.56], [5.552, 7.39, 14.787], [5.805, 10.364, 15.38], [1.683, 9.349, 5.874], [9.158, 6.866, 9.538], [3.358, 4.165, 8.469], [4.925, 0.256, 5.631], [9.632, 5.794, 10.622], [9.61, 0.079, 6.058], [5.833, 0.377, 8.098], [2.216, 1.0, 10.717], [0.012, 7.313, 8.75], [5.95, 8.423, 5.302], [5.747, 9.278, 8.368], [8.727, 2.452, 9.887], [1.407, 1.956, 11.702], [7.364, 8.308, 6.146], [8.652, 3.818, 12.375], [2.105, 6.207, 7.717], [1.331, 2.459, 16.109], [8.967, 1.576, 5.88], [0.515, 9.1, 14.848], [4.511, 8.769, 7.422], [5.758, 8.913, 9.928], [7.072, 8.589, 7.729], [4.584, 9.181, 5.828], [10.148, 3.245, 9.751], [7.208, 0.455, 13.044], [1.116, 0.447, 8.179], [3.026, 10.4, 11.58], [8.209, 4.13, 6.57], [3.106, 8.949, 5.15], [9.557, 7.676, 13.229], [4.548, 4.48, 11.737], [7.935, 3.454, 10.921], [8.266, 9.317, 14.779], [8.014, 2.541, 6.802], [8.266, 6.064, 8.47], [9.683, 9.084, 13.909], [0.682, 6.831, 7.345], [0.907, 7.991, 6.267], [9.808, 10.432, 12.942], [6.734, 7.969, 10.861], [1.533, 2.036, 8.164], [8.596, 0.857, 12.326], [8.243, 2.182, 8.374], [1.557, 4.995, 10.126], [2.145, 10.183, 7.186], [6.48, 2.259, 6.394], [4.309, 7.844, 13.84], [10.131, 0.107, 7.615], [10.202, 5.732, 6.689], [8.966, 2.305, 12.987], [7.892, 6.78, 5.977], [8.597, 5.654, 6.921], [3.987, 2.076, 7.204], [8.492, 9.428, 5.738], [10.316, 4.141, 12.225], [0.127, 4.518, 10.655], [3.697, 6.346, 9.941], [2.306, 0.591, 14.136], [5.31, 1.259, 6.835], [0.48, 10.253, 5.18], [3.345, 1.856, 9.844], [3.064, 2.584, 8.402], [8.676, 1.015, 10.709], [6.103, 6.438, 10.791], [2.675, 5.5, 9.037], [4.61, 6.062, 11.253], [3.457, 0.196, 13.106], [2.032, 0.399, 19.119], [2.592, 3.657, 13.764], [1.982, 9.307, 23.036], [9.084, 0.289, 19.299], [7.346, 9.499, 19.456], [8.41, 6.14, 15.88], [8.981, 9.307, 23.034], [3.752, 9.378, 19.42], [1.976, 6.857, 20.736], [3.733, 8.981, 24.848], [5.365, 0.311, 19.167], [2.051, 5.386, 19.292], [0.321, 0.217, 21.188], [1.978, 1.334, 22.834], [0.144, 4.326, 19.419], [0.205, 5.482, 21.131], [3.777, 5.433, 21.183], [5.482, 4.056, 23.034], [7.51, 3.767, 17.241], [8.982, 4.059, 23.038], [5.525, 6.844, 20.687], [3.698, 0.172, 21.145], [3.731, 1.288, 24.788], [0.231, 6.54, 24.799], [3.733, 10.42, 23.318], [8.888, 5.527, 19.242], [7.232, 6.539, 24.794], [1.983, 4.059, 23.033], [3.531, 9.072, 17.203], [7.204, 0.244, 21.133], [5.515, 8.242, 19.014], [5.476, 1.586, 20.7], [0.234, 3.729, 24.848], [1.143, 7.578, 16.96], [5.481, 7.835, 24.424], [0.231, 10.422, 23.319], [7.23, 4.171, 19.439], [7.23, 3.729, 24.85], [0.384, 2.766, 20.8], [0.231, 8.983, 24.847], [8.979, 1.335, 22.838], [3.715, 2.765, 20.897], [3.796, 4.259, 19.534], [5.436, 5.465, 19.162], [1.931, 8.362, 19.325], [9.016, 1.666, 20.722], [8.94, 6.873, 20.734], [8.981, 7.835, 24.425], [8.983, 6.586, 22.84], [3.733, 6.539, 24.796], [5.481, 2.584, 24.424], [5.479, 1.334, 22.838], [0.231, 1.289, 24.791], [2.028, 1.598, 20.763], [7.23, 8.98, 24.849], [3.789, 7.94, 20.887], [5.479, 6.582, 22.841], [7.209, 7.976, 20.927], [8.982, 2.584, 24.424], [1.981, 7.836, 24.428], [7.191, 2.74, 20.902], [7.182, 5.432, 21.148], [0.232, 5.174, 23.325], [5.483, 9.306, 23.032], [3.733, 5.173, 23.323], [7.232, 1.288, 24.795], [0.199, 9.411, 19.619], [7.232, 5.171, 23.322], [1.98, 6.586, 22.843], [1.982, 2.584, 24.42], [7.233, 10.422, 23.321], [3.732, 3.73, 24.848], [4.332, 9.398, 13.458], [4.442, 1.578, 12.981], [9.003, 3.045, 19.24], [2.176, 1.554, 17.328], [7.778, 4.858, 13.145], [0.202, 7.99, 21.062], [7.643, 6.886, 13.786], [8.96, 4.534, 16.38], [7.108, 9.898, 17.545], [1.286, 0.069, 9.728], [5.482, 2.948, 19.004], [10.45, 4.608, 17.378], [5.233, 3.792, 14.526], [1.354, 10.428, 16.859], [2.129, 2.876, 18.745], [5.634, 8.594, 16.663], [4.226, 3.378, 13.211], [9.042, 8.295, 19.197], [2.978, 7.773, 14.855], [7.768, 1.41, 15.526], [3.862, 1.566, 16.884], [1.918, 8.76, 16.036], [0.775, 2.243, 13.728], [6.761, 8.294, 12.398], [9.586, 3.688, 15.003], [6.276, 1.46, 17.054]]}, "structure_after_r2SCAN": {"cell_angstrom": [10.5, 10.5, 30.0], "elements": "Si O O O O Si Si O O O Si O Si O O Si Si O Si Si O O O O O O O Si O O Si O O O O O O O Si O Si Si O O Si O Si O O O O Si O O O O Si O O O Si O O Si O O Si O O Si Si Si O O O O Hf O O Hf Hf O O O O O Hf O O O O O Hf O O O Hf O O O O O O Hf O O Hf Hf Hf O O O O O Hf O O Hf Hf Hf O O Hf O O Hf O O O O Hf Hf O O Hf O Hf O Hf Hf O Hf Hf O O O O W O O Dy W O O O O O O O Dy W O O O O W Dy O O Dy", "tags": "11111010010010001101010101001101001111001001101010010010000111100101101111211121121112111212112221221111212212122111111222222121212211222212222211111111111111111111111111", "positions_angstrom": [[7.532, 0.134, 14.612], [8.295, 8.049, 10.187], [4.299, 6.909, 12.504], [5.855, 7.412, 14.728], [6.099, 10.377, 15.353], [1.683, 9.349, 5.874], [9.161, 6.878, 9.525], [3.358, 4.165, 8.469], [4.925, 0.256, 5.631], [9.612, 5.828, 10.644], [9.61, 0.079, 6.058], [5.833, 0.377, 8.098], [2.292, 0.968, 10.708], [0.012, 7.313, 8.75], [5.95, 8.423, 5.302], [5.747, 9.278, 8.368], [8.796, 2.443, 9.866], [1.483, 1.896, 11.716], [7.364, 8.308, 6.146], [8.786, 3.715, 12.412], [2.105, 6.207, 7.717], [1.7, 2.467, 16.097], [8.967, 1.576, 5.88], [0.772, 9.102, 14.833], [4.511, 8.769, 7.422], [5.783, 8.93, 9.94], [7.072, 8.589, 7.729], [4.584, 9.181, 5.828], [10.161, 3.322, 9.694], [7.471, 0.361, 12.975], [1.116, 0.447, 8.179], [3.169, 10.406, 11.556], [8.209, 4.13, 6.57], [3.106, 8.949, 5.15], [9.79, 7.625, 13.218], [4.658, 4.495, 11.658], [8.008, 3.354, 10.987], [8.528, 9.287, 14.75], [8.014, 2.541, 6.802], [8.266, 6.064, 8.47], [9.944, 9.035, 13.889], [0.682, 6.831, 7.345], [0.907, 7.991, 6.267], [10.063, 10.352, 12.885], [6.789, 7.961, 10.81], [1.533, 2.036, 8.164], [8.86, 0.782, 12.26], [8.243, 2.182, 8.374], [1.565, 5.045, 10.137], [2.145, 10.183, 7.186], [6.48, 2.259, 6.394], [4.677, 7.919, 13.718], [10.131, 0.107, 7.615], [10.202, 5.732, 6.689], [9.203, 2.214, 12.973], [7.892, 6.78, 5.977], [8.597, 5.654, 6.921], [3.987, 2.076, 7.204], [8.492, 9.428, 5.738], [10.398, 4.143, 12.196], [0.13, 4.57, 10.639], [3.726, 6.346, 9.92], [2.603, 0.542, 14.142], [5.31, 1.259, 6.835], [0.48, 10.253, 5.18], [3.377, 1.863, 9.834], [3.064, 2.584, 8.402], [8.905, 0.987, 10.651], [6.19, 6.428, 10.638], [2.675, 5.5, 9.037], [4.715, 6.074, 11.169], [3.719, 0.218, 13.038], [2.45, 0.42, 19.08], [2.723, 3.643, 13.686], [2.395, 9.346, 22.99], [9.492, 0.308, 19.248], [7.754, 9.518, 19.386], [8.758, 6.104, 15.809], [9.394, 9.346, 22.988], [4.154, 9.397, 19.356], [2.384, 6.883, 20.686], [4.145, 9.02, 24.803], [5.766, 0.326, 19.121], [2.458, 5.405, 19.253], [0.734, 0.24, 21.136], [2.391, 1.374, 22.788], [0.553, 4.343, 19.372], [0.611, 5.511, 21.085], [4.19, 5.462, 21.136], [5.894, 4.095, 22.988], [7.909, 3.733, 17.216], [9.395, 4.098, 22.992], [5.927, 6.871, 20.63], [4.103, 0.205, 21.102], [4.144, 1.327, 24.743], [0.643, 6.579, 24.753], [4.146, 10.459, 23.272], [9.292, 5.542, 19.204], [7.645, 6.578, 24.748], [2.396, 4.098, 22.987], [3.905, 9.131, 17.16], [7.611, 0.263, 21.078], [5.902, 8.248, 18.952], [5.88, 1.603, 20.652], [0.647, 3.768, 24.802], [1.56, 7.61, 16.877], [5.894, 7.874, 24.378], [0.643, 10.461, 23.273], [7.639, 4.178, 19.409], [7.643, 3.768, 24.804], [0.793, 2.794, 20.769], [0.644, 9.022, 24.802], [9.392, 1.374, 22.792], [4.118, 2.798, 20.857], [4.205, 4.28, 19.49], [5.851, 5.474, 19.126], [2.336, 8.369, 19.275], [9.43, 1.678, 20.676], [9.347, 6.897, 20.68], [9.394, 7.874, 24.379], [9.396, 6.626, 22.794], [4.146, 6.578, 24.75], [5.894, 2.623, 24.378], [5.892, 1.373, 22.792], [0.644, 1.328, 24.745], [2.438, 1.626, 20.722], [7.642, 9.019, 24.803], [4.196, 7.97, 20.841], [5.892, 6.621, 22.795], [7.61, 8.001, 20.861], [9.394, 2.623, 24.378], [2.393, 7.875, 24.382], [7.604, 2.756, 20.868], [7.594, 5.459, 21.111], [0.645, 5.213, 23.279], [5.895, 9.345, 22.986], [4.145, 5.212, 23.277], [7.645, 1.327, 24.749], [0.607, 9.425, 19.561], [7.645, 5.21, 23.277], [2.393, 6.626, 22.798], [2.394, 2.623, 24.374], [7.646, 10.461, 23.275], [4.144, 3.769, 24.802], [4.692, 9.471, 13.315], [4.65, 1.633, 12.904], [9.418, 3.058, 19.209], [2.565, 1.572, 17.302], [7.918, 4.724, 13.236], [0.608, 8.018, 21.011], [7.893, 6.803, 13.738], [9.332, 4.511, 16.328], [7.481, 9.915, 17.485], [1.347, 0.053, 9.722], [5.892, 2.958, 18.979], [10.815, 4.61, 17.334], [5.343, 3.912, 14.466], [1.685, 10.45, 16.854], [2.52, 2.891, 18.712], [5.967, 8.598, 16.604], [4.371, 3.424, 13.151], [9.453, 8.31, 19.14], [3.339, 7.919, 14.761], [8.079, 1.397, 15.433], [4.246, 1.607, 16.841], [2.257, 8.839, 15.952], [0.982, 2.181, 13.753], [6.846, 8.159, 12.374], [9.942, 3.627, 14.963], [6.63, 1.46, 17.008]]}, "notes_on_the_results": {"known_limit": "Where our DFT code holds a lanthanide's 4f shell in the core, it uses pslibrary's PAW files with an added f projector. That projector was set by agreement with VASP, so a repeat in VASP isn't wholly independent. "}, "run_times": ["melt and quench of 2 cells with the learned potential PET-MAD, 64 runs (170 atoms): 2,054 to 5,430 s each on 4 vCPUs (AMD EPYC, Intel Xeon).", "r²SCAN relaxation in our DFT code, 128 runs (170 atoms): 115 to 960 s each on 16 vCPUs (AMD EPYC, Intel Xeon).", "HSE06 single point in our DFT code, 4 runs (170 atoms): 704 to 1,156 s each on 16 vCPUs (AMD EPYC, Intel Xeon)."]}